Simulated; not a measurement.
{"formula": "Pd2MnAl", "space_group": "P4/mmm", "property": "Bader charges", "method": {"name": "r²SCAN, with Bader's analysis of the density", "program": "our DFT code", "known_error": "In our tests on over 100 crystals, our DFT code's and VASP's mean charges of an element differed by 0.01 e in the median, and by about 0.3 e at most, in perchlorates, where our DFT code's match a calculation with all the electrons."}, "notes": ["A Bader charge is not an oxidation state: in a salt it's usually smaller, and in an alloy it also counts how the atoms share the space.", "Our own script averages the atoms' charges, and gives any maximum of the density on a bond between two like atoms of a non-metal or metalloid to those atoms.", "Electrons between the atoms, as in an electride, count as an atom's unless the density has a maximum there.", "The remaining notes are on the crystal's structure and ground state.", "r²SCAN can give a metal moments that are too large, or that the real one lacks, and can choose the wrong order."], "caution": "The crystal's structure or ground state is in some doubt; see the notes after the results.", "values": {"mean_charges_e": {"Pd": -1.26, "Mn": 0.85, "Al": 1.67}, "mean_basin_volumes_Å3": {"Pd": 19.9, "Mn": 10.9, "Al": 7.5}}, "structure": {"cell": {"a": 4.461, "c": 2.925}, "sites": [["Pd", "2e", 0, 0.5, 0.5], ["Mn", "1a", 0, 0, 0], ["Al", "1c", 0.5, 0.5, 0]], "relaxed_in": "r²SCAN", "starting_structure": "a calculated one from the Alexandria database"}, "ground_state": {"method": "r²SCAN", "program": "our DFT code", "energy_above_hull_meV_per_atom": 29, "magnetic_order": "antiferromagnetic"}, "notes_on_the_results": {"notes": ["The remaining notes are on the crystal's structure and ground state.", "The crystal's relaxation moved far from the starting structure.", "Another structure of this formula, one from the Materials Project in space group Fm-3m, lies 12 meV per atom below the crystal."]}, "run_times": {"this_property": ["Our DFT code, r²SCAN single point with Bader charges (8 atoms, 768 k-points, spin-polarised): 96 s on 4 vCPUs (Intel Xeon)."]}}